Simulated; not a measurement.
{"formula": "Y2O3", "space_group": "P-3m1", "property": "point defect", "of": {"defect": "O vacancy", "site": ["O", "1a", 0, 0, 0]}, "method": {"name": "HSE06 supercell at one k-point, with the atoms held where r²SCAN left them after a search in PBEsol, and corrected for its size", "program": "VASP 6.6.1, with our DFT code for the band gap and the permittivities, and pydefect 0.10.1 for the correction", "known_error": "Seven anion vacancies' levels were 0.5 eV from measured ones on average."}, "notes": ["Only the nearest neighbours are listed, so longer bonds may be left out.", "The remaining notes are on the crystal's structure and ground state.", "The gap in r²SCAN is typically 20 to 30% too narrow, by our tests."], "caution": "Some of these results are doubtful; see the notes after them.", "values": {"host_band_gap_eV": 5.75, "stable_charges": [2, 0], "further_charges_may_be_stable": true, "transition_levels": [{"charges": "+2/0", "above_valence_band_eV": 4.39, "below_conduction_band_eV": 1.36}]}, "structure": {"cell": {"a": 3.656, "c": 5.847}, "sites": [["Y", "2d", "1/3", "2/3", 0.2492], ["O", "1a", 0, 0, 0], ["O", "2d", "1/3", "2/3", 0.6467]], "relaxed_in": "r²SCAN", "starting_structure": "a calculated one from the Open Quantum Materials Database"}, "ground_state": {"method": "r²SCAN", "program": "our DFT code", "energy_above_hull_meV_per_atom": 55, "magnetic_order": "none"}, "notes_on_the_results": {"notes": ["Charges from +2 to 0 were calculated, in a supercell of 70 atoms whose images lie 9.7 Å apart. There, at one mean-value k-point, away from Γ, VASP relaxed eight defect structures with PBEsol, and then, with r²SCAN, the best at each charge that the defect held. A relaxation stops, often at its first step in the second functional, once it is predicted to gain under 4 meV more in the first or 8 meV in the second, and that gain is counted. One that runs out of steps may have up to 50 meV left. The size correction (after Kumagai and Oba) uses a static permittivity of 18.7 to 19.1 by axis. Of two sites it is on the one that is lowest at a charge of +2, by 0.92 eV in PBEsol. Its other charges were started only there, and on another site its levels may differ.", "VASP then ran HSE06 on three of the defect's structures and on the perfect cell, with the atoms held. Those are the states that were stable in r²SCAN or might become so, and the hybrid hasn't tested any other charge. The valence-band top is the perfect cell's highest level, moved by r²SCAN's step from its k-point to the true top, and the gap of 5.7 eV is HSE06's by our DFT code.", "As the Fermi level rises through the gap, the defect's charge goes from +2 to 0. (+2/0) lies 4.39 eV above the valence-band top and 1.36 eV below the conduction-band bottom. It takes more than one electron at once (negative U), and there the charge +1 lies 0.66 eV higher. No negative state was found to be stable in the gap.", "Counting from the valence-band top, the study from r²SCAN's energies, in the same gap, has (+2/0) at 4.27 eV.", "At a charge of +2, one O atom nearby moves 1.0 Å towards the site, and then has 4 Y at 2.18 to 2.37 Å, while 7 other O atoms move 0.5 to 1.0 Å. At a charge of 0, its 6 nearest Y (at first 2.56 Å away) move about 0.05 Å outwards, and its 6 nearest O (at first 2.95 Å away) move by under 0.05 Å on average.", "No run was made at a negative charge, since the search stops where PBEsol shows no level of the defect's own for more electrons, so such a state isn't ruled out.", "HSE06 often makes so wide a gap too narrow, by a few tenths of an eV or, in the widest, by over 2 eV, so levels may lie further from one edge or both than is given, and one just inside the true gap may be missed.", "The remaining notes are on the crystal's structure and ground state.", "The crystal lies 55 meV per atom above another structure of this formula, a measured one (COD 1513300) in space group Ia-3."]}, "run_times": {"this_property": ["Our DFT code, r²SCAN single point (5 atoms, 196 k-points): 2 s on 4 vCPUs (AMD EPYC 9R45).", "Our DFT code, HSE06 single point with band energies (5 atoms, 100 k-points, bands at 2 k-points): 12 s on 16 vCPUs (AMD EPYC).", "Our DFT code, r²SCAN single point with band energies (5 atoms, 320 k-points, bands at 4 k-points): 6 s on 4 vCPUs (AMD EPYC).", "Our DFT code, r²SCAN DFPT Γ-point phonons, permittivity and Born charges with their ground state (5 atoms, 196 k-points, further k-points of its own for the field's response): 24 s on 4 vCPUs (Intel Xeon Platinum 8175M).", "pydefect, finite-size charge corrections, 9 runs: 2 to 3 s each on 4 vCPUs (AMD EPYC), summing to 24 s.", "Its runs, timed or not, include those on the perfect crystal, and the semilocal search for the defect's structures."]}}